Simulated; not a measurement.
{"formula": "IrAu4Zn5", "space_group": "P4/mmm", "property": "orbital make-up of the electronic states", "method": {"name": "r²SCAN, with Löwdin's projections of the states", "program": "our DFT code", "known_error": "In our tests on 61 crystals, our DFT code and VASP agreed within 0.05 eV on a centre and 1 point on a share nine times in ten, but another choice of orbitals often changes a share by 10 to 60% of itself, and typically moves a centre by 0.1 eV, or by 0.3 for an early metal's d and 0.7 for a metal's p."}, "notes": ["Our DFT code projects the states on free atoms' orbitals, made orthogonal by Löwdin's method, and our own script averages over energy, so counts and shares are approximate.", "A shell's centre is the mean energy of the middle 80% of its filled states, over all its element's atoms, and its marks are the means around their 10% and 90% points. Its count includes its share of the bonds, so a formally empty shell has one too.", "In our tests against measurement (in arXiv:1505.05245 and arXiv:2007.11150), r²SCAN put the d states of Zn and Cd 1.6 to 3.2 eV too high.", "Energies are from the Fermi level, and states are counted down to −12 eV, or −17 for Zn 3d. A shell may have gaps between its marks, so its centre is a mean and needn't be a level. Weight in a distant band can pull a mark far out, and the centre too.", "Densities of states are of both spins, and are converged to about 5%, except beside narrow peaks and in dips. Those at the Fermi level are averaged over about 0.1 eV, so beside a steep edge they take in its tail.", "These states are calculated without spin–orbit coupling, which would split Au 5d and Ir 5d."], "caution": "Some of these results are doubtful; see the notes after them.", "values": {"filled_shells": {"Ir 5d": {"electrons_per_atom": 8.5, "centre_eV": -2.52, "lower_mark_eV": -5.8, "upper_mark_eV": -0.9}, "Au 5d": {"electrons_per_atom": 9.8, "centre_eV": -5.14, "lower_mark_eV": -7.2, "upper_mark_eV": -3.7}, "Zn 3d": {"electrons_per_atom": 10.0, "centre_eV": -7.72, "lower_mark_eV": -8.3, "upper_mark_eV": -6.5}}, "states_at_the_fermi_level_per_eV_per_atom": 0.24, "mean_states_per_eV_per_atom_in_ranges_from_the_fermi_level": {"−1.5 to 0 eV": 0.39, "−0.3 to 0 eV": 0.25, "0 to 0.3 eV": 0.23, "0 to 1.5 eV": 0.24}, "shares_at_the_fermi_level_percent": {"Ir 5d": 14, "Au 5d": 10, "Zn 3d": 2, "the rest": 74}, "states_at_the_fermi_level_per_eV_per_atom_of_its_element": {"Ir 5d": 0.34, "Au 5d": 0.058, "Zn 3d": 0.008}}, "structure": {"cell": {"a": 3.052, "c": 16.297}, "sites": [["Ir", "1a", 0, 0, 0], ["Au", "2g", 0, 0, 0.1921], ["Au", "2g", 0, 0, 0.3982], ["Zn", "1d", 0.5, 0.5, 0.5], ["Zn", "2h", 0.5, 0.5, 0.0887], ["Zn", "2h", 0.5, 0.5, 0.2949]], "relaxed_in": "r²SCAN", "starting_structure": "a calculated one from the Alexandria database"}, "ground_state": {"method": "r²SCAN", "program": "our DFT code", "energy_above_hull_meV_per_atom": 12, "magnetic_order": "none"}, "notes_on_the_results": {"notes": ["Within 1.5 eV of the Fermi level the density of states, per eV and atom and averaged over about 0.1 eV, is highest (0.70) at −1.45 eV. It stays above half of that from −2.03 to −0.83 eV, which reaches beyond those 1.5 eV. Within 1.5 eV of the Fermi level it is lowest (0.22) at +0.25 eV.", "The rest of the states lies in shells that aren't named, such as most elements' outer s, or in no orbital, as between the atoms. At the Fermi level it is so large that the named shells are a poor description. Most metals' empty p shells aren't projected on, so their neighbours' counts and shares take in part of that weight."]}, "run_times": {"this_property": ["Our DFT code, r²SCAN single point with density of states (10 atoms, 432 k-points, 1,764-point k-mesh for the density of states): 15 s on 16 vCPUs (AMD EPYC)."]}}